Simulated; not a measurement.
{"formula": "CaAl2O4", "space_group": "P2_1/m", "property": "vacancy", "of": {"defect": "O vacancy", "site": ["O", "2e", 0.1433, 0.25, 0.0746], "charge": 0}, "method": {"name": "r²SCAN supercell, relaxed in a fixed cell", "program": "dft", "known_error": "In 25 pure metals the vacancy's energy was 0.3 eV from the measured one on average and up to 1.1 eV off, and O's in twelve oxides 0.8 eV and up to 1.9; no alloy or metallic compound was checked, and of magnetic compounds only two oxides, whose O vacancies were 0.3 and 0.9 eV too high."}, "notes": ["It is in a supercell of 112 atoms that repeats every 11.0 Å.", "In the compound the chemical potential of O is at most its element's, and wherever it is lower, the vacancy costs less by as much.", "Only the neutral defect was calculated, though in a crystal with a gap a charged one may cost less.", "An element's sites are numbered in the order in which the structure lists them.", "The remaining notes are on the crystal's structure and ground state.", "The gap in r²SCAN is typically 20 to 30% too narrow, by our tests."], "values": {"formation_energy_with_its_atom_put_in_its_element_eV": 7.26, "the_same_with_no_atom_moved_eV": 7.31, "element_as": "O₂ molecules", "change_of_net_moment_muB": 0.0}, "structure": {"cell": {"a": 5.559, "b": 3.761, "c": 7.052, "beta": 101.4}, "sites": [["Ca", "2e", 0.2313, 0.25, 0.4282], ["Al", "2e", 0.3464, 0.25, 0.8712], ["Al", "2e", 0.8442, 0.25, 0.8877], ["O", "2e", 0.0424, 0.25, 0.6969], ["O", "2e", 0.1433, 0.25, 0.0746], ["O", "2e", 0.5568, 0.25, 0.6934], ["O", "2e", 0.6421, 0.25, 0.0715]], "relaxed_in": "r²SCAN", "starting_structure": "a calculated one from the Materials Project"}, "ground_state": {"method": "r²SCAN", "program": "dft", "energy_above_hull_meV_per_atom": 0, "magnetic_order": "none"}, "notes_on_the_results": {"notes": ["Of the sites that DFT relaxed, the cheapest is O2.", "Relaxing moves the nearest atoms: 4 Al by 0.03 Å inwards on average.", "The crystal's gap in r²SCAN is 5.70 eV, and the vacancy leaves 2.0 electrons in it, about 2.5 eV above the valence band.", "A learned potential (PET-OMat) gave DFT its first guesses, and found no other low minimum by pushing the atoms around this vacancy. Also relaxed: O4, 0.04 eV higher (its largest move is Al's 0.07 Å and its highest filled level lies about 2.8 eV above the valence band); O3, 0.06 eV higher (its largest move is Ca's 0.04 Å and its highest filled level lies about 2.7 eV above the valence band); O1, 0.08 eV higher (its largest move is Ca's 0.05 Å and its highest filled level lies about 2.7 eV above the valence band)."]}, "run_times": {"this_property": ["The learned potential PET-OMat, relaxations of a supercell with a vacancy (111 atoms, 4 defect positions): 51 s on 16 vCPUs (Intel Xeon).", "r²SCAN relaxation in a fixed cell, 5 runs (9 k-points): from 78 s (112 atoms, 4 steps) to 5.9 min (111 atoms, 6 steps) on 16 vCPUs, summing to 16 min.", "r²SCAN single point, 16 runs (111 atoms): from 16 s (9 k-points) to 3.6 min (9 k-points, spin-polarised) on 16 vCPUs, summing to 23 min.", "r²SCAN single point, 2 runs (14 atoms): 12 s (72 k-points) and 17 s (144 k-points) on 4 vCPUs (Intel Xeon).", "Together these used 11 vCPU-hours.", "Its runs, timed or not, include those on the perfect crystal, but not any shared ones behind its element's energy."]}}